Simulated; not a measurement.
{"formula": "CeMgGa", "space_group": "P-62m", "property": "electric field gradients and quadrupole couplings", "method": {"name": "r²SCAN", "program": "dft", "known_error": "In our tests on 74 crystals, none a known magnet or with a U, 83 quadrupole couplings lay typically 10% from the measured ones, but small ones can be far off, and in four salts with nearly degenerate d orbitals Fe's Mössbauer splittings were mostly 1.6 to 3 times too large."}, "notes": ["The gradients are for atoms at rest. Vzz is the tensor's principal value of largest size. A coupling is the size of eQVzz/h, for the isotope's tabulated quadrupole moment Q (Stone, IAEA, INDC(NDS)-0833, 2021). A site's number counts its element's sites in the structure's order.", "Spin–orbit coupling is left out, which can move the gradients at and beside Ce. In our tests it moved some heavy elements' by next to nothing, and Bi's in Bi₂Se₃ by over half.", "The gradients are those of the magnetic state, whose order, uneven filling of the orbitals or slight distortion can give a site a gradient or an asymmetry that the structure's symmetry forbids. Where it makes a site's atoms differ, the largest is given. An NQR line leaves out the hyperfine field of that order, which would split it.", "The remaining notes are on the crystal's structure and ground state.", "r²SCAN leaves the 4f electron of trivalent Ce at the Fermi level, which can make an insulator a metal. A partly filled 4f shell has several states in r²SCAN, and a calculation can end in one that is up to 0.1 eV per atom above the lowest.", "r²SCAN can give a metal moments that are too large, or that the real one lacks, and can choose the wrong order."], "caution": "Some of these results are doubtful; see the notes after them.", "structure": {"cell": {"a": 7.489, "c": 4.587}, "sites": [["Ce", "3f", 0.4235, 0, 0], ["Mg", "3g", 0.7583, 0, 0.5], ["Ga", "1a", 0, 0, 0], ["Ga", "2d", "1/3", "2/3", 0.5]], "relaxed_in": "r²SCAN", "starting_structure": "a measured one from the Crystallography Open Database"}, "values": {"sites": {"Ce": {"Vzz_1e21_V_per_m2": null}, "Mg": {"Vzz_1e21_V_per_m2": -0.44, "asymmetry": 0.39, "isotope": "25Mg", "quadrupole_coupling_size_MHz": 2.12, "highest_NQR_line_MHz": 0.618}, "Ga1": {"Vzz_1e21_V_per_m2": -0.34, "asymmetry": 0.0, "Vzz_axis": "along c", "isotope": "69Ga", "quadrupole_coupling_size_MHz": 1.4, "highest_NQR_line_MHz": 0.699}, "Ga2": {"Vzz_1e21_V_per_m2": -5.2, "asymmetry": 0.0, "Vzz_axis": "along c", "isotope": "69Ga", "quadrupole_coupling_size_MHz": 21.5, "highest_NQR_line_MHz": 10.7}}}, "ground_state": {"method": "r²SCAN", "program": "dft", "energy_above_hull_meV_per_atom": 0, "magnetic_order": "antiferromagnetic", "kind_of_order_is_decided_in_this_method": false}, "notes_on_the_results": {"notes": ["In 10²¹ V/m², Vzz comes out as +11.4 (asymmetry 0.67) at Ce. That isn't given as a value, since the f shell may be partly filled, and this calculation can't be relied on for which of its orbitals are filled.", "By Löwdin's projections, Ga1's p orbital along the axis of Vzz holds 1.20 electrons, and the two across it 1.04 each on average; Ga2's p orbital along the axis of Vzz holds 0.95 electrons, and the two across it 0.98 each on average. These counts move charge from anions to cations, so they compare only between sites with like neighbours, and to about 0.03 electron. In our tests an imbalance of under 0.2 electron followed the gradient poorly.", "At Mg, a coarser mesh of k-points may change the gradient by up to a quarter, or by 0.04 × 10²¹ V/m² where it is small.", "The remaining notes are on the crystal's structure and ground state.", "The magnetic order is undecided, since the states that were compared may fill their orbitals differently."]}, "run_times": {"this_property": ["r²SCAN single point with electric field gradients, 2 runs (18 atoms, spin-polarised): 59 s (294 k-points) and 3.0 min (567 k-points) on 16 vCPUs (AMD EPYC).", "r²SCAN single point (18 atoms, 294 k-points, spin-polarised): 2.1 min on 16 vCPUs (AMD EPYC).", "Together these used 97 vCPU-minutes."]}}